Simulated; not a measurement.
{"formula": "V2CrCo", "space_group": "P4/mmm", "property": "magnetic moments under pressure", "method": {"name": "r²SCAN, from cells of slightly less and more volume with the shape and atoms relaxed, at 0 K", "program": "dft", "known_error": "In our tests of r²SCAN on three strongly magnetic metals, the net moment's fall with pressure was within 12% of the measured one in two of them, but three times too small in YFe₂, and in 29 crystals whose d ln m/d ln V was 1 or more, another meta-GGA found no magnetic order in half, and typically differed by a factor of two in the rest."}, "notes": ["The remaining notes are on the crystal's structure and ground state.", "r²SCAN puts the magnetic metals Cr, Fe and Co too low in energy beside many of their compounds, so one that has been made can seem unstable, most of all where that element is among its competing phases.", "r²SCAN can give a metal moments that are too large, or that the real one lacks, and can choose the wrong order."], "caution": "Some of these results are doubtful; see the notes after them.", "structure": {"cell": {"a": 2.908, "c": 5.72}, "sites": [["V", "2g", 0, 0, 0.247], ["Cr", "1c", 0.5, 0.5, 0], ["Co", "1d", 0.5, 0.5, 0.5]], "relaxed_in": "r²SCAN", "starting_structure": "a calculated one from the Alexandria database"}, "values": {"log_moment_slope_with_log_volume": 7.56, "hydrostatic_bulk_modulus_GPa": 178}, "ground_state": {"method": "r²SCAN", "program": "dft", "energy_above_hull_meV_per_atom": 48, "magnetic_order": "ferrimagnetic"}, "notes_on_the_results": {"notes": ["With 2% less and more volume (steps of 0.02 in ln V), and the shape and atoms relaxed, in the same magnetic order, the pressure changes by +3.85 and −3.26 GPa, which is a bulk modulus of 178 GPa. Each 1% of volume changes a by 0.33% and c by 0.34%.", "The integral of the spin density's size, which is 0.85 μB per atom, changes by −14.60% when squeezed and by +15.64% when stretched, so d ln m/d ln V is 7.56. The net moment changes by −0.010 and +0.013 μB per formula unit.", "Its elastic constants didn't settle whether the structure is mechanically stable, and these results are for it with its symmetry kept."]}, "run_times": {"this_property": ["r²SCAN relaxation in a fixed cell, 5 runs (4 atoms, 4,096 k-points, spin-polarised): from 7 s (1 step) to 43 s (3 steps) on 16 vCPUs, summing to 2.0 min."]}}